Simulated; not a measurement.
{"formula": "TaVGe", "space_group": "P4/nmm", "property": "Bader charges", "method": {"name": "r²SCAN, with Bader's analysis of the density", "program": "our DFT code", "known_error": "In our tests on over 100 crystals, our DFT code's and VASP's mean charges of an element differed by 0.01 e in the median, and by about 0.3 e at most, in perchlorates, where our DFT code's match a calculation with all the electrons."}, "notes": ["A Bader charge is not an oxidation state: in a salt it's usually smaller, and in an alloy it also counts how the atoms share the space.", "Our own script averages the atoms' charges, and gives any maximum of the density on a bond between two like atoms of a non-metal or metalloid to those atoms.", "Electrons between the atoms, as in an electride, count as an atom's unless the density has a maximum there.", "The values leave out spin–orbit coupling."], "caution": "The crystal's structure or ground state is in some doubt; see the notes after the results.", "values": {"mean_charges_e": {"Ta": 0.91, "V": 0.61, "Ge": -1.52}, "mean_basin_volumes_Å3": {"Ta": 15.8, "V": 11.2, "Ge": 18.4}}, "structure": {"origin_choice": 2, "cell": {"a": 3.587, "c": 7.069}, "sites": [["Ta", "2c", 0.25, 0.25, 0.3632], ["V", "2a", 0.75, 0.25, 0], ["Ge", "2c", 0.25, 0.25, 0.7425]], "relaxed_in": "r²SCAN", "starting_structure": "a calculated one from the Open Quantum Materials Database"}, "ground_state": {"method": "r²SCAN", "program": "our DFT code", "energy_above_hull_meV_per_atom": 43, "magnetic_order": "antiferromagnetic", "kind_of_order_is_decided_in_this_method": false}, "notes_on_the_results": {"notes": ["The remaining notes are on the crystal's structure and ground state.", "The crystal lies 43 meV per atom above another structure of this formula, one built by analogy with a form of TaFeGe, in space group Pnma.", "The magnetic order is undecided, since the lowest states are too close to rank with confidence. Only some starts reach its moments, and DFT often gives such a metal moments that the real one lacks, so this one's may not be real."]}, "run_times": {"this_property": ["Our DFT code, r²SCAN single point with Bader charges (6 atoms, 968 k-points, spin-polarised): 96 s on 4 vCPUs (AMD EPYC)."]}}